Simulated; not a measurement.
{"formula": "Li2CrF6", "space_group": "P2_1/c", "property": "refractive index and optical absorption", "method": {"name": "r²SCAN+U by independent particles, moved to HSE06's gap, without excitons, local fields, phonons or spin–orbit coupling", "program": "dft", "known_error": "We have no test on magnets, and in our tests on 54 other crystals with direct gaps over 1.2 eV, it missed the refractive index measured below the gap by 3% on average."}, "notes": ["The onsets share the error of HSE06's gap. In our tests on 44 magnetic insulators of 3d metals, HSE06 missed the measured gap, mostly an edge of absorption, by 0.7 eV on average, and was usually too wide.", "The remaining notes are on the crystal's structure and ground state.", "In our tests on five chlorides and bromides, the gap in r²SCAN with a U was up to 1.5 eV too narrow. We have tested no fluoride, whose gap may be several eV too narrow.", "r²SCAN+U can choose the wrong magnetic order, or give one to a crystal that really has none."], "caution": "Some of these results are doubtful; see the notes after them.", "structure": {"cell": {"a": 4.56, "b": 4.562, "c": 9.878, "beta": 116.67}, "sites": [["Li", "4e", 0.3462, -0.0015, 0.3348], ["Cr", "2a", 0, 0, 0], ["F", "4e", 0.0428, 0.6919, 0.349], ["F", "4e", 0.2799, 0.2185, 0.4988], ["F", "4e", 0.348, 0.6941, 0.655]], "relaxed_in": "r²SCAN+U (U = 1 eV on Cr)", "starting_structure": "a calculated one from the Materials Project"}, "values": {"refractive_index_at_long_wavelengths": 1.6, "electronic_permittivity": 2.57, "refractive_index_at_589_nm": 1.63, "refractive_index_at_589_nm_by_polarisation": {"at 48° from a": 1.6, "along b": 1.64, "at 21° from c": 1.67}, "birefringence_at_long_wavelengths": 0.062, "birefringence_at_589_nm": 0.073, "abbe_number": 23, "onset_of_direct_absorption_at_1_per_μm_eV": 3.19, "onset_above_band_gap_eV": 0.04, "onset_of_direct_absorption_at_10_per_μm_eV": 3.49, "direct_absorption_at_589_nm_per_μm": 0, "efficiency_of_an_ideal_solar_cell_0.5_μm_thick_by_direct_absorption_percent": 2.0}, "ground_state": {"method": "r²SCAN+U", "program": "dft", "energy_above_hull_meV_per_atom": 0, "magnetic_order": "ferromagnetic", "kind_of_order_is_decided_in_this_method": false}, "notes_on_the_results": {"notes": ["Every transition is moved up by 2.02 eV, which makes the least direct gap 3.16 eV, as in HSE06. That is also its band gap.", "The transition across r²SCAN+U's least direct gap, at Γ, is forbidden or nearly so: its Kane energy 2|p|²/m is under 0.01 eV. No transition at that point up to 3.0 eV higher has a mean Kane energy of 1 eV.", "The polarisations' onsets lie close together: their spread, from where one reaches 1 per μm to where all do, is 0.05 eV.", "Up to 10 eV, the mean ε₂, smoothed, has peaks of 0.46 at 3.4 eV, 1.7 at 5.2 eV, 1.1 at 6.7 eV and 4.0 at 9.4 eV.", "Sunlight (AM1.5G) offers 1.2 mA/cm² above the band gap of 3.15 eV, of which a film 500 nm thick on a mirror, with no reflection at its front, absorbs 0.8. With only the radiative loss of a perfect absorber with that gap, a film's efficiency would be 2.0%. That is as uncertain as the absorption near the edge.", "The shift exceeds the gap that it corrects, so the strength of the absorption near the edge is uncertain. Where that absorption is strong, the index is uncertain too, even at long wavelengths. In a magnet one shift for all transitions is crude, and those within an ion's own shell, which colour many such crystals, are missing.", "The remaining notes are on the crystal's structure and ground state.", "The magnetic order is undecided, since the lowest states are too close to rank with confidence."]}, "run_times": {"this_property": ["HSE06 single point with band energies (18 atoms, 60 k-points, bands at 7 k-points, spin-polarised): 2.2 min on 16 vCPUs (Intel Xeon).", "r²SCAN+U single point with independent-particle optics, 2 runs (18 atoms, 224 k-points, spin-polarised): 35 s (1 k-point for the optics, 33 empty bands) and 6.2 min (55 empty bands) on 16 vCPUs (AMD EPYC).", "Together these used 2.4 vCPU-hours."]}}